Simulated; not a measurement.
{"formula": "Y3RuSe", "space_group": "P2_1/m", "property": "plasma frequency and Fermi velocity", "method": {"name": "r²SCAN+rVV10", "program": "The DFT code and BoltzTraP2 26.3.1", "known_error": "In our tests on 28 metals, its plasma frequencies missed the measured ones by 13% in the median and were mostly too high, most of all in the magnets Fe and FeSn, at 1.7 and 2.6 times the measured."}, "notes": ["BoltzTraP2 interpolated the bands from 585 irreducible k-points. The sums over the Fermi surface are at 300 K, without spin–orbit coupling. The plasma frequency is Drude's, unscreened. All electrons are taken to have one mean free path λ, which isn't calculated. Correlations that make electrons heavier are left out.", "These are the figures of the magnetic order that is given, and can change much with that order."], "caution": "The crystal's structure or ground state is in some doubt; see the notes after the results.", "values": {"plasma_frequency_eV": 1.69, "rms_fermi_velocity_1e5_m_per_s": 2.03, "resistivity_times_mean_free_path_1e-16_ohm_m2": 40.7, "lowest_plasma_frequency_eV": 1.33, "highest_plasma_frequency_eV": 1.94, "resistivity_times_mean_free_path_along_best_axis_1e-16_ohm_m2": 33.0, "resistivity_times_mean_free_path_along_worst_axis_1e-16_ohm_m2": 53.8}, "structure": {"cell": {"a": 8.272, "b": 3.712, "c": 8.68, "beta": 103.09}, "sites": [["Y", "2e", -0.0022, 0.25, 0.1791], ["Y", "2e", 0.6176, 0.25, 0.8975], ["Y", "2e", 0.6972, 0.25, 0.3994], ["Ru", "2e", 0.2624, 0.25, 0.8429], ["Se", "2e", 0.3371, 0.25, 0.3514]], "relaxed_in": "r²SCAN+rVV10", "starting_structure": "a calculated one from the Alexandria database"}, "ground_state": {"method": "r²SCAN+rVV10", "program": "dft", "energy_above_hull_meV_per_atom": 107, "magnetic_order": "antiferromagnetic"}, "notes_on_the_results": {"notes": ["The plasma frequency is 1.94 eV at 16° from the normal to the ab plane, 1.75 along b and 1.33 at 16° from a, with a root mean square of 1.69. On their own k-mesh, these sums have 0.69 states per eV and atom at the Fermi level.", "The resistivity times λ is 33.0 × 10⁻¹⁶ Ω m² along b, 40.4 at 13° from the normal to the ab plane and 53.8 at 13° from a, with a harmonic mean of 40.7.", "The remaining notes are on the crystal's structure and ground state.", "Only some starts reach its moments, and DFT often gives such a metal moments that the real one lacks, so this one's may not be real."]}, "run_times": {"this_property": ["r²SCAN+rVV10 single point with band energies, 5 runs (10 atoms, 336 k-points, spin-polarised): from 42 s (bands at 88 k-points) to 3.3 min (bands at 320 k-points) on 16 vCPUs, summing to 11 min.", "BoltzTraP2, band interpolation and Boltzmann transport, 3 runs (10 atoms): from 4 s (14 bands, 88 irreducible k-points) to 5 s (14 bands, 585 irreducible k-points) on 4 vCPUs, summing to 13 s.", "Together these used 3.1 vCPU-hours."]}}